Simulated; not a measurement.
{"formula": "Fe5Zn2Ga", "space_group": "I4/mmm", "property": "magnetic ground state among collinear orders", "method": {"name": "r²SCAN", "program": "dft", "known_error": "On metals of V to Ni other than oxides and halides in our tests, it told rightly whether a magnet has a net moment or is an antiferromagnet in 82 of 96, made strong magnets' net moments 14% too large on average, and gave moments to 13 of 22 that have no magnetic order. Its competing phases and elements may have used any of our builds. Put on one zero, their energies agreed within 0.13 meV per atom in nine of ten, but about one magnetic run in fifty ended in another state."}, "notes": ["The moments are spins alone, and a site's is that within a sphere whose radius is about 0.4 of its atom's shortest bond.", "A label such as Fe1 counts that element's sites, in the structure's order.", "Moments that are too large can reverse the polarisation's sign, as they do in iron.", "r²SCAN puts the magnetic metals Cr, Fe and Co too low in energy beside many of their compounds, so one that has been made can seem unstable, most of all where that element is among its competing phases.", "In our tests r²SCAN made most magnetic metals' net moments too large, a few by over half. A weak moment can be several times too large, and even a large one may not be real."], "caution": "Some of these results are doubtful; see the notes after them.", "structure": {"cell": {"a": 3.582, "c": 15.426}, "sites": [["Fe", "2a", 0, 0, 0], ["Fe", "8g", 0, 0.5, 0.1242], ["Zn", "4e", 0, 0, 0.2476], ["Ga", "2b", 0, 0, 0.5]], "relaxed_in": "r²SCAN", "starting_structure": "a calculated one from the Alexandria database"}, "values": {"magnetic_order": "ferromagnetic", "kind_of_order_is_decided_in_this_method": true, "net_moment_μB_per_formula_unit": 12.72, "magnetisation_T": 1.5, "site_moments_μB": {"Fe1": 2.73, "Fe2": 2.71, "Zn": -0.08, "Ga": -0.13}, "spin_polarisation_at_fermi_level_percent": -48, "list_of_orders": [{"order": "parallel spins", "energy_meV_per_magnetic_atom": 0}, {"order": "spins opposed in none of the Fe2–Fe2 pairs at 2.53 Å, none of the Fe1–Fe2 pairs at 2.62 Å and all of the Fe2–Fe2 pairs at 3.89 Å", "energy_meV_per_magnetic_atom": 31}, {"order": "spins opposed in none of the Fe2–Fe2 pairs at 2.53 Å, half of the Fe1–Fe2 pairs at 2.62 Å and all of the Fe2–Fe2 pairs at 3.89 Å", "energy_meV_per_magnetic_atom": 117}, {"order": "spins opposed in all of the Fe2–Fe2 pairs at 2.53 Å, half of the Fe1–Fe2 pairs at 2.62 Å and none of the Fe2–Fe2 pairs at 3.89 Å", "energy_meV_per_magnetic_atom": 394}]}, "ground_state": {"method": "r²SCAN", "program": "dft", "energy_above_hull_meV_per_atom": 21}, "notes_on_the_results": {"notes": ["By their coarse meshes of k-points, the list's energies can be several meV off.", "The polarisation is averaged over about 0.1 eV, and is negative since it favours the minority spin.", "This is the lowest state found from 13 collinear starts. The list's distances and energies, per Fe, are from rougher runs with fewer k-points, on the structure relaxed from parallel spins. With the two compared states relaxed and with the full k-points, the best other state lies 31 meV per Fe higher. The list leaves out further states, from +180 up."]}}